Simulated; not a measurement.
{"formula": "Ca3Mg5Si8O24", "space_group": "P1", "property": "band gap", "method": {"name": "HSE06, without phonons or spin–orbit coupling, but for the values that name the coupling", "program": "dft"}, "notes": ["Whether the gap is direct is left open, since the calculated cell is nearly 2 copies of a smaller one, whose bands it folds together."], "values": {"band_gap_eV": 6.77, "gap_type": null, "least_direct_gap_eV": null, "band_gap_with_spin_orbit_eV": 6.77}, "structure": {"cell": {"a": 5.255, "b": 6.596, "c": 13.125, "alpha": 90.36, "beta": 100.84, "gamma": 102.18}, "sites": [["Ca", "1a", 0, 0, 0], ["Ca", "1a", 0.2029, 0.396, 0.7029], ["Ca", "1a", 0.5051, 0.9951, 0.5027], ["Mg", "1a", 0.3101, 0.6069, 0.3027], ["Mg", "1a", 0.3942, 0.7872, 0.8988], ["Mg", "1a", 0.7275, 0.4433, 0.2218], ["Mg", "1a", 0.8037, 0.6051, 0.8077], ["Mg", "1a", 0.9042, 0.795, 0.3968], ["Si", "1a", 0.0453, 0.4956, 0.0437], ["Si", "1a", 0.14, 0.8887, 0.6613], ["Si", "1a", 0.2507, 0.0821, 0.2498], ["Si", "1a", 0.4592, 0.3154, 0.9495], ["Si", "1a", 0.5623, 0.5049, 0.5402], ["Si", "1a", 0.6521, 0.8941, 0.1589], ["Si", "1a", 0.7329, 0.0763, 0.7542], ["Si", "1a", 0.968, 0.3162, 0.4473], ["O", "1a", 0.0549, 0.5661, 0.1619], ["O", "1a", 0.0579, 0.6678, 0.9576], ["O", "1a", 0.1139, 0.8055, 0.5447], ["O", "1a", 0.1394, 0.724, 0.7503], ["O", "1a", 0.2394, 0.91, 0.3367], ["O", "1a", 0.2721, 0.3289, 0.5154], ["O", "1a", 0.2771, 0.3613, 0.0363], ["O", "1a", 0.3285, 0.0842, 0.9046], ["O", "1a", 0.4014, 0.3174, 0.2841], ["O", "1a", 0.4103, 0.0166, 0.1612], ["O", "1a", 0.4307, 0.0643, 0.683], ["O", "1a", 0.4685, 0.4935, 0.8664], ["O", "1a", 0.5625, 0.6681, 0.4502], ["O", "1a", 0.5871, 0.5876, 0.6562], ["O", "1a", 0.6243, 0.8076, 0.0436], ["O", "1a", 0.6482, 0.7238, 0.2472], ["O", "1a", 0.7256, 0.8983, 0.8363], ["O", "1a", 0.7607, 0.3194, 0.0158], ["O", "1a", 0.789, 0.3646, 0.5343], ["O", "1a", 0.8382, 0.0837, 0.4072], ["O", "1a", 0.8616, 0.3096, 0.7944], ["O", "1a", 0.914, 0.0304, 0.6663], ["O", "1a", 0.9418, 0.0685, 0.1851], ["O", "1a", 0.976, 0.4917, 0.3625]], "relaxed_in": "r²SCAN", "starting_structure": "a calculated one from the Materials Project"}, "ground_state": {"method": "r²SCAN", "program": "dft", "energy_above_hull_meV_per_atom": 9, "band_gap_eV": 5.72, "magnetic_order": "none"}, "notes_on_the_results": {"notes": ["Spin–orbit coupling doesn't change the gap in r²SCAN on this structure, and so is taken not to change HSE06's."], "on_the_method": {"known_error": "In our tests on 19 crystals other than halides to which it gave over 6 eV, HSE06 missed the measured gap, mostly an edge of absorption, by 0.65 eV on average, and was usually too narrow."}}, "run_times": {"this_property": ["HSE06 single point with band energies (40 atoms, 16 k-points, bands at 4 k-points): 46 s on 16 vCPUs (AMD EPYC).", "r²SCAN+SOC single point with band energies (40 atoms, 24 k-points, with a search for the band edges over many further k-points): 2.9 min on 16 vCPUs (AMD EPYC).", "Together these used 59 vCPU-minutes.", "Of these, the runs added for a study of the band edges with spin–orbit coupling (methods run: r²SCAN+SOC) used 46 vCPU-minutes.", "A calculation may also rest on runs that weren't added for it."]}}